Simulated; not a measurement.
{"material": "amorphous Sn₇₁Zn₂₉ oxide", "family": "amorphous oxide semiconductors", "design": {"base": "Sn", "second": "Zn", "second_percent": 29, "third": null, "third_percent": 0, "fourth": null, "fourth_percent": 0}, "nominal_atomic_percent": {"O": 63.1, "Sn": 26.2, "Zn": 10.7}, "method": "The learned potential PET-MAD-S 1.6 cooled 6 melts of about 99 atoms (starting temperature 3200 to 4000 K) at 70 to 89 K/ps, with its pressure corrected to DFT's, to 45% of their starting temperature, and then to 300 K in a few ps. r²SCAN+rVV10 then relaxed each glass's atoms and volume at 0 K. Springs kept the hot anions from pairing. So fast a quench leaves more disorder than a real glass has, and the composition may really crystallise or unmix. VASP then calculated the cells in r²SCAN+rVV10 at one k-point, without spin. A cell counts as relaxed if no force is over 0.15 eV/Å. A learned potential proposes how the ions follow a strain or a field, and directions in which it slides are pinned. That can leave one cell's modulus a fifth too high. The moduli are Voigt's averages, an upper bound. Neighbours are counted within 1.32 times the cation's usual distance to its three nearest anions, and their means are over the cations. The mean bond length averages each kind of bond's median. The formation energy is from the elements' crystals and molecules, whose runs had their own cutoff and k-meshes, with no correction. The electrons' responses are plain r²SCAN's. ε∞ is from our DFT code, by perturbation theory on a 3×3×3 mesh, with the cells as VASP had relaxed them. The ions' part of κ is VASP's, with Born charges from a finite field at one k-point. The spectrum is VASP's, of independent electrons on a 3×3×3 mesh, with the empty bands raised by HSE06's shift. Tauc's line is fitted where α is 30,000 to 200,000 per cm, and no gap is given where it ends well below the cells' lowest transitions. The index is at 633 nm, from our DFT code's ε∞, with that spectrum's dispersion.", "check_against_measurements": {"summary": "Against measurements on dense films and bulk glasses of oxides and oxynitrides, this method's mean error, and its root-mean-square error in a change, were: density 1% low and 5% (45 cases); Young's modulus 18% low and 21% (29 cases); index 1% high and 3% (34 cases); dielectric constant κ 3% low and 37% (76 cases); Tauc gap 13% low and 23% (31 cases, and 1 with no value). Over amorphous materials of all sorts, they were 1% high and 2% for 50 bond lengths, and 1% high and 13% for 53 coordination numbers. No formation energy or thermal conductivity was compared. Those cases had ε∞ from VASP's finite field at one k-point, so the index and κ with our DFT code's ε∞ haven't been compared with measurements.", "properties": {"density": {"bar": "met", "least_change_taken_as_resolved": "12%"}, "Young's modulus": {"bar": "missed, with an error in a change of 21% (23% among films), against a bar of 11% and 64% for predicting no change", "least_change_taken_as_resolved": "26%"}, "refractive index": {"bar": "missed, with an error in a change of 4.1% among films, against a bar of 3.5% and 19% for predicting no change", "least_change_taken_as_resolved": "7%"}, "dielectric constant κ": {"bar": "missed, with an error in a change of 37% (45% among films), against a bar of 15% and 90% for predicting no change", "least_change_taken_as_resolved": "57%"}, "mean bond length": {"bar": "missed, with an error in a change of 2.7% among films, against a bar of 2% and 22% for predicting no change", "least_change_taken_as_resolved": "4%"}, "mean coordination number": {"bar": "missed, with an error in a change of 13% (15% among films), against a bar of 10% and 69% for predicting no change", "least_change_taken_as_resolved": "17%"}}}, "density_g_per_cm3": {"mean": 6.42, "standard_error": 0.019, "cells": 6}, "youngs_modulus_gpa": {"mean": 123.437, "standard_error": 3.976, "cells": 6}, "refractive_index": {"mean": 2.139, "standard_error": 0.01, "cells": 4}, "static_dielectric_constant": {"mean": 14.775, "standard_error": 0.476, "cells": 4}, "mean_coordination": {"mean": 5.532, "standard_error": 0.036, "cells": 6}, "mean_bond_length_angstrom": {"mean": 2.055, "standard_error": 0.003, "cells": 6}, "formation_energy_ev_per_atom": {"mean": -1.718, "standard_error": 0.007, "cells": 6}, "reuss_lower_bound_on_youngs_modulus_gpa": 113.241, "neighbours": {"O": {"Sn": {"number": 2.428, "median_distance_angstrom": 2.064}, "Zn": {"number": 0.809, "median_distance_angstrom": 2.03}}, "Sn": {"O": {"number": 5.853, "median_distance_angstrom": 2.064}}, "Zn": {"O": {"number": 4.75, "median_distance_angstrom": 2.03}}}, "notes_on_the_results": {"remarks": ["HSE06's highest filled and lowest empty levels at Γ, which may be a defect's, lie 2.18, 2.00, 2.40, 1.81 eV apart in the cells. It puts the six levels on each side of the gap 1.17 eV further apart, on average, than r²SCAN does.", "No Tauc gap is given, since the fitted line ends below the cells' lowest transitions.", "The cells' own indices are 2.133, 2.153, 2.112, 2.157, and those cells' mean density is 6.418 g/cm³."]}, "run_times": ["r²SCAN response to a field in our DFT code, 4 runs (98 to 100 atoms): 26 to 36 s each on one H100."]}